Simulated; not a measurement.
{"formula": "Cd3UO6", "space_group": "R-3", "property": "spin–orbit splittings at the band edges", "method": {"name": "r²SCAN with spin–orbit coupling", "program": "dft", "known_error": "In our tests on 11 semiconductors with no atom heavier than tellurium, r²SCAN's split-off energies were typically 5% under the measured ones (in Carrier and Wei, arXiv:cond-mat/0403409), while its gaps are usually too narrow, and its spin splittings have had only one test against measurement (Sakano et al., arXiv:1205.3005)."}, "notes": ["The bands, and so the gap, were made self-consistent with spin–orbit coupling, with no atom moved.", "The crystal has an inversion, which with time reversal keeps every level twofold, so no band's spins are split.", "Coordinates of k are in the reciprocal axes of the conventional cell.", "The remaining notes are on the crystal's structure and ground state.", "Where empty 5f levels set the gap, that in r²SCAN can be far narrower than a hybrid functional's, and we haven't tested it against measurement.", "With spin–orbit coupling a gap in r²SCAN is usually too narrow, so it needn't be nearer the real one than the gap without."], "values": {"r²SCAN_gap_without_the_coupling_eV": 2.05, "r²SCAN_gap_with_the_coupling_eV": 1.84, "valence_top_at": "near k = (0.54, −0.21, 0.12)", "conduction_bottom_at": "near k = (0.54, −0.21, 0.12)", "valence_spin_splitting_meV": 0, "valence_spin_splitting_coefficient_α_eV_Å": 0, "conduction_spin_splitting_meV": 0, "conduction_spin_splitting_coefficient_α_eV_Å": 0}, "structure": {"cell": {"a": 9.481, "c": 11.193}, "sites": [["Cd", "18f", 0.0399, 0.2691, 0.2098], ["U", "3a", 0, 0, 0], ["U", "3b", 0, 0, 0.5], ["O", "18f", 0.0212, 0.1842, 0.886], ["O", "18f", 0.0242, 0.198, 0.4006]], "relaxed_in": "r²SCAN", "starting_structure": "a calculated one from the Alexandria database"}, "ground_state": {"method": "r²SCAN", "program": "dft", "energy_above_hull_meV_per_atom": 17, "magnetic_order": "none"}, "notes_on_the_results": {"notes": ["Without the coupling, neither edge is a threefold level that lies clear of the other bands, so no split-off energy is given."]}, "run_times": {"this_property": ["r²SCAN+SOC single point with band energies (20 atoms, 32 k-points, with a search for the band edges over many further k-points): 8 s on 16 vCPUs (AMD EPYC)."]}}